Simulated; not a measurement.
{"formula": "ZnNi(CN)4", "space_group": "P4_2/mcm", "property": "surface energy and band edges", "of": {"face": "(1 1 1)", "termination": "half a plane of Ni, with ZnCN at 0.91 Å beneath it as cut"}, "method": {"name": "r²SCAN on a slab, with HSE06 for the band edges that are marked so", "program": "dft", "known_error": "In our tests on ten faces, ionisation energies were on average 0.4 eV off in HSE06 and 0.8 in r²SCAN, and up to 1.1 and 1.7 too low (MgO), and seven faces' affinities 0.3 and 0.4 eV off on average, and up to 0.9 and 1.2; the surface energy is untested."}, "notes": ["The slab has no spin, so any moment that Ni would take up at the face is left out.", "The band edges are the crystal's own, and leave out the face's states in the gap.", "The cut leaves half of one plane on each side, and a face that ends in a whole plane can have very different values.", "The cut breaks 2.0 Ni–C (1.83 Å) and 2.0 Zn–N (1.95 Å) bonds per nm², for the two new faces together.", "The slab is bare and stoichiometric. A learned potential (PET-OMat) chose its cut and starting positions, from which r²SCAN relaxed it, with its middle held. A reconstruction may have been missed.", "The remaining notes are on the crystal's structure and ground state.", "The gap in r²SCAN is typically 20 to 30% too narrow, by our tests."], "caution": "Some of these results are doubtful; see the notes after them.", "values": {"surface_energy_J_per_m2": 0.65, "ionisation_energy_eV": 6.99, "electron_affinity_eV": 3.56, "ionisation_energy_hse06_eV": 8.37, "electron_affinity_hse06_eV": 3.09, "gap_at_face_eV": 0.16, "filled_surface_states_above_valence_top_eV": 2.03, "empty_surface_states_below_conduction_bottom_eV": 1.24, "tensile_surface_stress_averaged_over_directions_N_per_m": -0.3, "outer_atoms_move_out_from_slab_middle_A": {"Ni": -0.64}}, "structure": {"cell": {"a": 5.231, "c": 12.982}, "sites": [["Zn", "2b", 0, 0, 0.25], ["Ni", "2c", 0.5, 0.5, 0], ["C", "8o", 0.3242, 0.3242, 0.0989], ["N", "8o", 0.2108, 0.2108, 0.1603]], "relaxed_in": "r²SCAN", "starting_structure": "a calculated one from the Open Quantum Materials Database", "slab": {"atoms": 200, "thickness_A": 17.8, "surface_cell": {"a": 14.0, "b": 14.8, "gamma": 105.3}}}, "ground_state": {"method": "r²SCAN", "program": "dft", "energy_above_hull_meV_per_atom": 239, "magnetic_order": "none"}, "notes_on_the_results": {"notes": ["Relaxing moves C atoms by up to 1.1 Å, so the values are of a face that has rearranged, and may no longer end as it was cut.", "Relaxed in a learned potential, the crystal itself gains a little by distorting, which may have lowered this surface energy by up to 0.04 J/m².", "Another cut of this face, which the learned potential puts about as low or lower, wasn't calculated to the end or failed a check."]}, "run_times": {"this_property": ["The learned potential PET-OMat, first guess at the structure, which DFT may not use (20 atoms): 9 s on 4 vCPUs (Intel Xeon).", "The learned potential PET-OMat, screening and relaxations of candidate slabs, 5 runs: from 3.0 min (at most 128 atoms, 1 face) to 15 min (at most 128 atoms, 12 faces) on 16 vCPUs (Intel Xeon), summing to 42 min.", "r²SCAN relaxation in a fixed cell, 7 runs (cell with vacuum): from 25 s (60 atoms, 4 k-points, 5 steps) to 11 min (200 atoms, 9 k-points, 9 steps) on 16 vCPUs (Intel Xeon), summing to 25 min.", "r²SCAN single point, 20 runs: from 20 s (120 atoms, 4 k-points, cell with vacuum) to 8.8 min (100 atoms, 40 k-points, cell with vacuum) on 16 vCPUs, summing to 53 min.", "r²SCAN single point, 4 runs: from 13 s (20 atoms, 42 k-points) to 45 s (20 atoms, 48 k-points) on 4 vCPUs (Intel Xeon), summing to 1.9 min.", "r²SCAN single point with band energies, 3 runs (cell with vacuum): from 2.0 min (120 atoms, 4 k-points, bands at 10 k-points) to 20 min (200 atoms, 16 k-points, bands at 14 k-points) on 16 vCPUs (Intel Xeon), summing to 25 min.", "r²SCAN single point with band energies, 2 runs (20 atoms, bands at 1 k-point): 8 s (16 k-points) and 21 s (18 k-points) on 4 vCPUs (Intel Xeon).", "HSE06 single point with band energies (20 atoms, 16 k-points, bands at 2 k-points): 19 s on 16 vCPUs (Intel Xeon).", "HSE06 single point, 3 runs (cell with vacuum): from 2.0 min (60 atoms, 3 k-points) to 20 min (120 atoms, 4 k-points) on 16 vCPUs (Intel Xeon), summing to 25 min.", "Together these used 45 vCPU-hours.", "These runs were for 7 cuts of its faces together."]}}